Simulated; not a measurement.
{"formula": "Li2ThP2", "space_group": "P-3m1", "property": "relaxed structure and formation energy", "method": {"name": "r²SCAN", "program": "our DFT code", "known_error": "On compounds other than oxides and halides in our tests, it missed measured formation enthalpies by 0.06 eV per atom and volumes by 1.6% on average. Its competing phases and elements may have used any of our builds. Put on one zero, their energies agreed within 0.13 meV per atom in nine of ten, but about one magnetic run in fifty ended in another state."}, "notes": ["A learned potential took the relaxation's first steps, and DFT finished it. No distortion of lower symmetry was looked for, except any that an order of spins or orbitals brings, so the crystal may be unstable against one.", "The values with spin–orbit coupling rest on a further run, with no atom moved. All the others leave it out. In our tests on ThN and ThTe, the coupling raised the formation energy by 0.01 eV per atom in our DFT code, but by 0.06 and 0.03 in VASP.", "The hull is built from a list of measured and predicted phases of these elements, in the same method. Most of those were relaxed by a learned potential and then loosely by DFT, which in a few left the potential's cell as it was.", "In our tests the cohesive energies of Th to Cm missed by up to 1 eV per atom.", "The formation energy is relative to bcc Li, fcc Th and black P (measured enthalpies usually start from red P or else from white P, which lies higher).", "Our list of phases has no other structure of this formula, so none was compared.", "Thorium has no stable isotope, so this crystal is radioactive.", "The gap in r²SCAN is typically 20 to 30% too narrow, by our tests."], "structure": {"cell": {"a": 4.207, "c": 6.779}, "sites": [["Li", "2d", "1/3", "2/3", 0.3817], ["Th", "1a", 0, 0, 0], ["P", "2d", "1/3", "2/3", 0.7632]], "relaxed_in": "r²SCAN", "before_relaxation": {"source": "a calculated one from the Open Quantum Materials Database", "space_group": "P-3m1", "cell": {"a": 4.182, "c": 6.737}, "sites": [["Li", "2d", "1/3", "2/3", 0.3799], ["Th", "1a", 0, 0, 0], ["P", "2d", "1/3", "2/3", 0.7631]]}}, "values": {"formation_energy_eV_per_atom": -1.23, "energy_above_hull_meV_per_atom": 0, "cohesive_energy_eV_per_atom": 4.4, "band_gap_eV": 1.55, "gap_is_direct": false, "least_direct_gap_eV": 1.71, "density_g_per_cm3": 4.92, "volume_Å3_per_atom": 20.78, "magnetic_order": "none", "formation_energy_with_spin_orbit_eV_per_atom": -1.231, "band_gap_with_spin_orbit_eV": 1.5, "least_direct_gap_with_spin_orbit_eV": 1.63, "dimensions_of_bonding": 3, "is_polar": false, "nearest_neighbours_Å": {"Li–P": 2.59, "Th–P": 2.91}, "neighbours": {"Li": "4 P (1 at 2.59 and 3 at 2.62 Å) [LiP₄ tetrahedron]", "Th": "6 P at 2.91 Å [ThP₆ octahedron]", "P": "4 Li (1 at 2.59 and 3 at 2.62 Å) and 3 Th at 2.91 Å"}, "shortest_distances_of_other_pairs_Å": {"Li–Li": 2.91, "Li–Th": 3.55}, "lowest_mixture_of_other_formulas": [{"formula": "Li3P", "space_group": "P6_3/mmc", "share_of_atoms": 0.533, "formation_energy_eV_per_atom": -0.799, "structure_is_from": "the Materials Project"}, {"formula": "Th3P4", "space_group": "I-43d", "share_of_atoms": 0.467, "formation_energy_eV_per_atom": -1.63, "structure_is_from": "the Materials Project"}], "energy_above_that_mixture_meV_per_atom": -44}, "notes_on_the_results": {"notes": ["Through its 4 P, Li shares edges with 3 Li and 3 Th, and corners with 6 Li (Li–P–Li 107°) and 6 Th. Through its 6 P, Th shares edges with 6 Li and 6 Th, and corners with 12 Li.", "The relaxed crystal is itself among the listed phases, one built by analogy.", "No moments survive from a start with parallel spins.", "The band gap is indirect, from Γ to L. The least direct gap lies at L."]}, "run_times": {"relaxation_and_ground_state": ["The learned potential PET-MAD, first guess at the structure, which DFT may not use (5 atoms): 13 s on 4 vCPUs (AMD EPYC).", "Our DFT code, r²SCAN single point, 3 runs (5 atoms): from 4 s (75 k-points) to 7 s (144 k-points, spin-polarised) on 4 vCPUs, summing to 17 s.", "Our DFT code, r²SCAN relaxation (5 atoms, 144 k-points, 6 steps): 8 s on 4 vCPUs (AMD EPYC).", "Our DFT code, r²SCAN single point with band energies, 2 runs (5 atoms, 144 k-points): 4 s (bands at 22 k-points) and 6 s (bands at 82 k-points) on 4 vCPUs (Intel Xeon).", "Our DFT code, r²SCAN+SOC single point with band energies (5 atoms, 75 k-points, bands at 9 k-points): 7 s on 4 vCPUs (Intel Xeon).", "Together these used 3.7 vCPU-minutes."]}}